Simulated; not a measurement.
{"series": "Scattering at TiSi2(001), with roughness on the atoms' scale", "what_changes": "the roughness", "about": "These values are gathered from the members' own records, and the series may have further members that aren't given here. A pair of members is compared in the methods that have both. The methods disagree on it if two put it in opposite orders, each by more than any stated margin, and it's otherwise too close to tell if one is within that margin. Signs are counted likewise. A percentage is null where the mean size is within the margin. Agreement between methods doesn't show that they're right.", "quantities": [{"quantity": "drift_lost", "methods_and_checks": ["Plane-wave PAW DFT in the DFT code gave the probabilities with which the face reflects each Bloch state at the Fermi level of a half-infinite crystal into each other one. Boltzmann's equation then gave what that costs a current along the face, with the crystal's own band velocities and one mean free path for all states. Nothing is fitted. Structures were relaxed in r²SCAN (with rVV10 under a sheet), in cells about 1 nm wide, but for steps and ordered layers. A learned potential first relaxed any defects and roughness, and annealed or melted any cover that was laid at random, which may have ordered. All methods share those structures. Faces and their endings were chosen by their geometry, and not by their energies. drift_lost is 0 for a face that keeps every electron's velocity along it, and 1 for a diffuse one, and it passes 1 where electrons are turned back. One minus it is the specularity that gives a thick film the same resistivity under Fuchs' boundary condition on this crystal's own Fermi surface. That isn't the one that the free-electron formula would fit, nor the share that keeps its wavevector. The added resistivity times the thickness is for one such face on a film that is much thicker than the mean free path, and doesn't depend on that path. Both are means over the current's directions in the face, unless one is named. A point defect's cross-section is the rise in drift_lost over the flat bare face's, times the area for each defect. The atoms are frozen. Left out are roughness on scales beyond the cell, any conduction by surface states or by a covering layer itself, collisions while an electron lingers at the face, and a thin film's own quantised bands. This method missed its lab check. The main method differed from 14 measured rises in resistivity of thin single-crystal films, of 6 elemental metals, by a factor of 1.8 on average (all too low), with a guessed roughness or cover and the other face diffuse. In the one magnet it was over fourfold too low. It differed from 12 measured effects of covering or roughening a face by a factor of 2.0 on average, and on differences between one metal's covers did hardly better than predicting none. Nearly all of those measurements are from one laboratory. No compound has a firm check. Earlier calculations of scattering at faces missed too. For adsorbates in eight small cells, a cutoff of 570 eV, a thicker slab and a denser self-consistent mesh each moved drift_lost by at most 1.5%, four times the summed k-points by at most 3% (but one bare face's by 7%), and a deeper and finer relaxation by at most 6%. Cells 1.5 times as wide moved it by at most 3% for four rough faces and by +13% for an oxidised one, and raised four lone adsorbates' cross-sections by 0 to 23%. A smearing of 0.2 eV can itself change a face's reflections. Quantum wave packets, in tight-binding models fitted to DFT, were run on wide unrelaxed films 4 to 10 nm thick, with a lifetime of 15 fs. Their rise over the bulk's resistivity was the following multiple of this model's for the same finite film: 1.07 to 1.4 for rough Cu(111) and Cu(100), 1.4 to 1.6 for rough Rh(111), 1.6 to 2.4 for rough Mo(100), 0.8 to 0.9 for flat Cu(111), 1.2 to 1.3 for flat Rh(111), and 1.6 to 1.9 for flat Mo(100). On flat Cu(100) they gave a rise of 2 to 4%, where this model gives under 0.5%."], "members": [{"member": "flat and bare", "note": "In this cell the flat bare face is reconstructed, with its outermost atoms 0.16 Å rms off the crystal's period. It may differ in another cell or when warm.", "r²SCAN": 0.263, "PBEsol": 0.246, "LAK": 0.267}, {"member": "a quarter of a further layer, on random sites", "note": "A whole layer of the conductor is 2.13 Å thick. In this cell the flat bare face is reconstructed, with its outermost atoms 0.16 Å rms off the crystal's period. It may differ in another cell or when warm. Its own record has a further doubt.", "r²SCAN": 0.723, "PBEsol": 0.731, "LAK": 0.727}, {"member": "half of a further layer, on random sites", "note": "A whole layer of the conductor is 2.13 Å thick. In this cell the flat bare face is reconstructed, with its outermost atoms 0.16 Å rms off the crystal's period. It may differ in another cell or when warm.", "r²SCAN": 0.774, "PBEsol": 0.776, "LAK": 0.777}, {"member": "three quarters of a further layer, on random sites", "note": "A whole layer of the conductor is 2.13 Å thick. In this cell the flat bare face is reconstructed, with its outermost atoms 0.16 Å rms off the crystal's period. It may differ in another cell or when warm.", "r²SCAN": 0.804, "PBEsol": 0.802, "LAK": 0.809}, {"member": "about half of a further layer, on the sites nearest to one point", "note": "It has one in each 157 Å². A whole layer of the conductor is 2.13 Å thick. In this cell the flat bare face is reconstructed, with its outermost atoms 0.16 Å rms off the crystal's period. It may differ in another cell or when warm.", "r²SCAN": 0.753, "PBEsol": 0.751, "LAK": 0.753}, {"member": "half of a further layer, as a strip between two straight steps", "note": "A whole layer of the conductor is 2.13 Å thick. Its steps are about 12.4 Å apart. In this cell the flat bare face is reconstructed, with its outermost atoms 0.17 Å rms off the crystal's period. It may differ in another cell or when warm.", "r²SCAN": 0.691, "PBEsol": 0.701, "LAK": 0.701}], "agreement": {"margin": 0.02, "all methods": {"on_each_member's_sign": {"agree": 6, "disagree": 0}, "on_each_pair's_order": {"agree": 14, "disagree": 0, "too_close_to_tell": 1}}, "PBEsol against r²SCAN": {"on_each_member's_sign": {"agree": 6, "disagree": 0}, "on_each_pair's_order": {"agree": 14, "disagree": 0, "too_close_to_tell": 1}, "mean_difference": -0.000167, "mean_absolute_difference_as_percent_of_the_mean_size": 1.0, "mean_absolute_difference_in_changes_between_members_as_percent_of_their_mean_size": 5.7}, "LAK against r²SCAN": {"on_each_member's_sign": {"agree": 6, "disagree": 0}, "on_each_pair's_order": {"agree": 15, "disagree": 0}, "mean_difference": 0.00433, "mean_absolute_difference_as_percent_of_the_mean_size": 0.6, "mean_absolute_difference_in_changes_between_members_as_percent_of_their_mean_size": 1.9}}}]}